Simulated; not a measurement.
{"formula": "La2YAl2", "space_group": "Immm", "property": "optical response and colour of a metal", "method": {"name": "r²SCAN", "program": "dft", "known_error": "In our tests on 21 metals, its reflectance near 633 nm missed the measured one by 4 percentage points in the median, but by 19 to 28 in copper, TiN and AuAl₂, and in an earlier test by 38 in VN."}, "notes": ["The spectrum is that of independent particles, without local fields or spin–orbit coupling. The free electrons' damping isn't calculated, but taken as 0.1 eV. The transitions between bands are smeared by 0.1 eV, and their lifetimes, which would smooth peaks and dips, are left out.", "A reflectance is a flat surface's at normal incidence, and the colour is that of its mirror reflection in daylight. They and ε are means over polarisations. The film is free-standing and has that mean ε, and the sunlight is AM1.5G. The sphere is far smaller than the wavelength, and a value for a range is a mean over photon energy.", "r²SCAN misplaces the f levels of La, so the transitions from or to them are unreliable.", "The lowest plasmon is taken as the first energy at which ε₁ rises through zero with an ε₂ under 2, or under 5 if that zero is sharp. The strongest peak of energy loss can lie far higher. Over 8 eV ε₁ often grazes zero, so the plasmon can be many eV wide, and another zero could have counted. Its energy hasn't been tested against measurement."], "values": {"unscreened_plasma_energy_of_free_electrons_eV": 3.21, "least_unscreened_plasma_energy_over_polarisations_eV": 2.9, "polarisation_of_plasmon_and_onset": "along b", "lowest_plasmon_eV": 12.46, "interband_onset_eV": null, "reflectance_percent": {"450 nm": 55, "550 nm": 56, "633 nm": 57, "650 nm": 58}, "permittivity_at_633_nm": {"ε1": -2.6, "ε2": 20}, "interband_ε2": {"0.5 eV": 54, "0.75 eV": 44, "1 eV": 38, "1.25 eV": 27, "1.5 eV": 24, "2 eV": 20, "3 eV": 12, "5 eV": 6.0}, "plasmonic_quality_−ε1/ε2_at_633_nm": 0.13, "colour_CIELAB": {"L*": 80, "a*": 1, "b*": 1, "C*": 1}, "sunlight_absorbed_by_an_opaque_piece_percent": 41, "daylight_through_a_10_nm_film_percent": 24, "width_of_hyperbolic_range_eV": 0.0, "absorption_of_a_small_sphere_in_water_um2_per_um3": {"400 to 700 nm": 18, "700 to 1350 nm": 5.1}, "mean_interband_ε2_from_800_to_2500_nm": 36}, "structure": {"cell": {"a": 5.085, "b": 6.973, "c": 8.03}, "sites": [["La", "4i", 0, 0, 0.3057], ["Y", "2b", 0, 0.5, 0.5], ["Al", "4g", 0, 0.3039, 0]], "relaxed_in": "r²SCAN", "starting_structure": "a calculated one from the Alexandria database"}, "ground_state": {"method": "r²SCAN", "program": "dft", "energy_above_hull_meV_per_atom": 42, "magnetic_order": "none"}, "notes_on_the_results": {"notes": ["The free electrons' plasma energy is 3.21 eV (3.3 along a, 3.4 along b and 2.9 along c). The plasmon is given for light polarised along b, where the crystal conducts best. That polarisation's ε₁ first rises through zero at 0.47 eV, but with an ε₂ of 78 that is too damped to count as a plasmon. The lowest zero that is sharp, or has little loss, is the plasmon at 12.46 eV.", "For light polarised along b, the ε₂ of the transitions between bands is already over 1 at 0.3 eV, the lowest energy that is looked at, so no onset is given. A clear window, in which it stays under 1 just above the plasmon, is looked for only where the plasmon lies under 5 eV.", "At 633 nm, depending on the polarisation, it reflects 53% along a, 60% along b and 59% along c, a contrast of 7 points.", "The absorption of a small sphere of it in water has no strong, clear peak between 0.5 and 5 eV, but rises to 80 μm² per μm³ by 5 eV. The sphere's plasmon needs ε₁ near −3.5 and a small ε₂.", "From 0.42 eV to 1.91 eV, ε₁ is negative for one polarisation and positive for another, and that is the widest of several such stretches. But to count as hyperbolic it has to be larger in size than ε₂ in both, and no such range is 0.05 eV wide. Within that stretch it comes nearest at 1.44 eV, where ε is −0.41 + 22i along a, −11 + 24i along b and 10 + 26i along c."]}, "run_times": {"this_property": ["r²SCAN single point with independent-particle optics (5 atoms, 500 k-points, 250-point k-mesh for the optics, 89 bands, k·p interpolation between the k-points): 61 s on 4 vCPUs (Intel Xeon)."]}}